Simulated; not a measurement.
{"formula": "Pd5Bi2", "space_group": "C2/m", "property": "relaxed structure and formation energy", "method": {"name": "r²SCAN", "program": "dft", "known_error": "On compounds other than oxides and halides in our tests, it missed measured formation enthalpies by 0.06 eV per atom and volumes by 1.6% on average. Its competing phases and elements may have used one too. Put on one zero, their energies agreed within 0.13 meV per atom in nine of ten, but about one magnetic run in fifty ended in another state."}, "notes": ["A learned potential took the relaxation's first steps, and DFT finished it. No distortion of lower symmetry was looked for, except any that an order of spins or orbitals brings, so the crystal may be unstable against one.", "The values with spin–orbit coupling rest on a further run, with no atom moved. All the others leave it out. In our tests on four compounds of Pb, formation energies lay 0.12 eV per atom below measured enthalpies on average without the coupling, and 0.03 below with it.", "The hull is built from a list of measured and predicted phases of these elements, in the same method. Most of those were relaxed by a learned potential and then loosely by DFT, which in a few left the potential's cell as it was.", "In our tests the cohesive energies of 22 transition metals missed by 0.4 eV per atom on average, and a compound carries its elements' errors in proportion.", "Without spin–orbit coupling, which lowers free atoms of Tl, Pb, Bi and Po, the cohesive energy is too high.", "The states at the Fermi level are averaged over about 0.1 eV.", "A label such as Pd1 counts that element's sites, in the structure's order."], "structure": {"cell": {"a": 14.292, "b": 5.863, "c": 6.785, "beta": 117.19}, "sites": [["Pd", "4g", 0, 0.249, 0], ["Pd", "4i", 0.132, 0, 0.8562], ["Pd", "4i", 0.4041, 0, 0.5883], ["Pd", "8j", 0.2268, 0.2517, 0.2639], ["Bi", "4i", 0.1006, 0, 0.4038], ["Bi", "4i", 0.3704, 0, 0.1445]], "relaxed_in": "r²SCAN", "before_relaxation": {"source": "a calculated one from the Materials Project", "space_group": "C2/m", "cell": {"a": 14.304, "b": 5.869, "c": 6.802, "beta": 117.31}, "sites": [["Pd", "4g", 0, 0.2485, 0], ["Pd", "4i", 0.133, 0, 0.8581], ["Pd", "4i", 0.4037, 0, 0.5886], ["Pd", "8j", 0.2266, 0.2514, 0.2642], ["Bi", "4i", 0.1005, 0, 0.4046], ["Bi", "4i", 0.3708, 0, 0.1453]]}}, "values": {"formation_energy_eV_per_atom": -0.256, "energy_above_hull_meV_per_atom": 0, "cohesive_energy_eV_per_atom": 3.84, "band_gap_eV": 0.0, "states_at_fermi_level_per_eV_per_atom": 0.4, "unenhanced_sommerfeld_coefficient_mJ_per_K2_per_mol_of_atoms": 0.93, "density_g_per_cm3": 12.48, "volume_Å3_per_atom": 18.06, "magnetic_order": "none", "formation_energy_with_spin_orbit_eV_per_atom": -0.196, "band_gap_with_spin_orbit_eV": 0.0, "states_at_fermi_level_with_spin_orbit_per_eV_per_atom": 0.42, "dimensions_of_bonding": 3, "is_polar": false, "nearest_neighbours_Å": {"Pd–Bi": 2.81, "Pd–Pd": 2.87}, "neighbours": {"Pd1": "4 Bi (2 at 2.85 and 2 at 2.87 Å) and 8 Pd at 2.88 to 2.94 Å [cuboctahedron]", "Pd2": "6 Pd (2 at 2.87, 2 at 2.88 and 2 at 2.89 Å) and 5 Bi at 2.89 to 3.06 Å", "Pd3": "4 Bi (1 at 2.82, 1 at 2.89 and 2 at 2.93 Å) and 7 Pd (6 at 2.89 and 1 at 3.46 Å)", "Pd4": "4 Bi (1 at 2.81, 2 at 2.86 and 1 at 2.93 Å) and 8 Pd at 2.87 to 2.96 Å [anticuboctahedron]", "Bi1": "10 Pd at 2.81 to 2.97 Å", "Bi2": "11 Pd at 2.82 to 3.06 Å"}, "shortest_distances_of_other_pairs_Å": {"Bi–Bi": 3.66}, "lowest_mixture_of_other_formulas": [{"formula": "Pd3Bi", "space_group": "Pmma", "share_of_atoms": 0.857, "formation_energy_eV_per_atom": -0.239, "structure_is_from": "the Materials Project"}, {"formula": "PdBi", "space_group": "P6_3/mmc", "share_of_atoms": 0.143, "formation_energy_eV_per_atom": -0.298, "structure_is_from": "the Materials Project"}], "energy_above_that_mixture_meV_per_atom": -8}, "notes_on_the_results": {"notes": ["The formation energy is relative to fcc Pd (ferromagnetic in r²SCAN, unlike the real metal; the moments lower it by about 10 meV per atom) and rhombohedral Bi.", "Learned potentials relaxed some other structures of this formula and put them higher, and DFT didn't calculate them, so one may still be lower. The nearest is in space group P6_3cm, and is estimated to lie about 15 meV per atom higher.", "The relaxed crystal is itself among the listed phases, one from the Materials Project, and the Materials Project or the COD lists a sample in its space group.", "No lower state came from starting with parallel spins."]}, "run_times": {"relaxation_and_ground_state": ["r²SCAN single point, 2 runs (14 atoms): 20 s (128 k-points, light settings) and 21 s (48 k-points, spin-polarised) on 4 vCPUs (AMD EPYC).", "r²SCAN single point, 3 runs (14 atoms): from 14 s to 18 s (both of those: 128 k-points, spin-polarised, light settings) on 16 vCPUs (AMD EPYC), summing to 47 s.", "r²SCAN relaxation, 2 runs (14 atoms, 5 steps): 18 s (147 k-points) and 24 s (360 k-points) on 16 vCPUs (AMD EPYC).", "r²SCAN single point with band energies (14 atoms, 200 k-points, bands at 261 k-points): 26 s on 16 vCPUs (AMD EPYC).", "r²SCAN single point with density of states (14 atoms, 75 k-points, 600-point k-mesh for the density of states): 14 s on 16 vCPUs (AMD EPYC).", "r²SCAN+SOC single point with density of states (14 atoms, 75 k-points, 600-point k-mesh for the density of states): 68 s on 16 vCPUs (AMD EPYC).", "Together these used 55 vCPU-minutes."]}}